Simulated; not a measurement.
{"property": "core-level binding energies and their shifts (XPS)", "surface": "bare Ti(0001)", "species": "What this step leaves on the surface.", "step": "Dissociative adsorption, on bare Ti(0001): WCl₅ dissociates at its bond to Cl", "equation": "WCl₅ → WCl₄* + Cl*", "notation": "A star marks what is bound to the surface.", "molecules": ["WCl₅, tungsten pentachloride"], "structure_from": "r²SCAN+rVV10 in our DFT code relaxed it, after a search with a learned potential. In that functional the step's energy is -9.74 eV, where a negative one is downhill. That doesn't show that the step occurs, and the product may have lower forms.", "series": ["Core levels after a step on several surfaces: WCl₅ dissociates at its bond to Cl, changing the surface", "Core levels after a step on bare Ti(0001): MCl₅ dissociates at its bond to Cl, changing the central atom M"], "slab": "The slab was cut from the bulk crystal, with 4 atomic layers. The lowest 2 are held at the bulk's places. Here its cell has 64 Ti, W and 5 Cl in all, on 1.19 nm², which makes 0.84 of the added species per nm². This slab's lowest state is magnetic in r²SCAN+rVV10, and more weakly so in RPBE, which wasn't checked against a measurement.", "definition": "A binding energy is the energy that takes one electron out of that atom's core shell, with the other electrons relaxed and the nuclei held, as in the main line of an X-ray photoelectron spectrum (XPS). It counts from the Fermi level. For a shift from a gas, the clean face's work function is added. A shift is this line less the other, so that a positive one is a higher binding energy. Its initial-state part is the change in the depth of the shell's Kohn–Sham level without a hole, and its final-state part is the rest, which is negative where the hole is better screened. Satellites, multiplets and vibrations are left out.", "method": "Plane-wave PAW DFT in VASP 6.6.1, in r²SCAN, RPBE and PBEsol, all on that one structure, with a cutoff of 450 eV, real-space projectors, Gaussian smearing of 0.15 eV, a Γ-centred 3×3 mesh, and the Coulomb kernel cut off across the vacuum. The PAW files are Ti_sv, W_sv_GW and Cl_GW. Each energy is the difference of two self-consistent total energies, with and without the hole (ΔSCF). The hole is spherical and has no spin, and the rest of the core is frozen. The runs have no spin. The electron goes to the Fermi level. Our own classical correction, for a charge and its mirror image with the calculated dipole, takes out the repulsion of the hole's periodic images. Charges are Bader's, from critic2, and count the hole's own. They're only a rough guide to a shift, since a hole makes its atom's basin swell, and the border between two atoms of one element moves easily. So a species' gain of Bader electrons overstates what the hole draws from the slab, most of all where its atom is bonded to the surface. A bond here is a distance within about 0.4 Å of the sum of two covalent radii.", "scale": "The calculation gives only differences, so each functional is made to match one measured line of each element, which no shift depends on: W 4f7/2 at 31.4 eV from the Fermi level in tungsten (as given by the X-Ray Data Booklet); Cl 2p3/2 at 207.39 eV in HCl gas (as given by Beach, 1985); Ti 2p3/2 at 453.8 eV from the Fermi level in titanium (as given by the X-Ray Data Booklet).", "known_errors": "Our lab check was on faces of metals, clean and with atoms or small molecules. r²SCAN missed 19 measured shifts of the substrate's own top atoms by 0.07 eV on average, or 20% of their mean size (RPBE by 0.06 eV and PBEsol by 0.06 eV), and by 0.1 at most, and had the right sign in 15 of the 15 of 0.2 eV or more. It missed 34 binding energies by 0.20 eV on average, or 0.05% (RPBE by 0.26 eV and PBEsol by 0.27 eV), and by 0.7 at most. In a change of those from one species or surface to another it missed by 0.29 eV, or 23% of the changes' mean size. That met our own marks. It had no case like this one, with such a species on this sort of substrate, so these values' errors may be larger. A transition metal's own line in a compound is less sure: r²SCAN missed 6 measured shifts of Ti, Cr, Fe and Co between gases by 0.45 eV on average, or 18% (HSE06 by 0.30 eV). The scale of W is set in a metallic crystal, and carries over to other materials less well. On such scales r²SCAN's binding energies of gases were off from measurements by -0.1 to +0.1 eV for Sn, -1.2 to -0.3 eV for Ti, -1.1 to -0.3 eV for Cr, +0.3 to +0.4 eV for Fe and +0.2 to +0.9 eV for Co (at most 0.3%), and no other element was tested. A distance between such a line and another element's has that error too, and shifts between like compounds should be surer. On the molecules by which we chose the PAW files, r²SCAN's shifts differed on average from those of all-electron PySCF, whose whole core relaxes, by 0.07 eV for W (1%; 4 molecules; 0.03 eV in the final-state part alone), 0.09 eV for Cl (3%; 7 molecules; 0.03 eV in the final-state part alone) and 0.09 eV for Ti (3%; 3 molecules; 0.10 eV in the final-state part alone). In tests on Al, Cu or Ru, a line moved by 0.02 eV on average and 0.07 at most with the holes twice as far apart, at the same coverage (6 holes, in PBEsol); by 0.01 eV on average and 0.02 at most with a finer k-mesh (6 holes, in PBEsol); by 0.04 eV on average and 0.14 at most with a cutoff of 600 eV and exact projectors (6 holes, in r²SCAN). At the top of a tall species the holes' distance moved one by 0.11 eV. No thicker slab of a metal was tested. No shift of a surface species from a free molecule was checked against measurements, and such a one also has the error of the face's vacuum level. The lines are for this coverage, and include the field of the species in the other cells. In three PBEsol tests outside metals, a quarter of the coverage moved a line by 0.14 to 0.37 eV, or 14 to 27% of the species' change to the vacuum level. A line also depends on its structure: bonds 0.02 Å shorter moved one molecule's Hf 4f by 0.22 eV.", "substrate": {"about": "Its own lines are of a hole in a supercell of 96 atoms of the bulk crystal, at the slab's calculated lattice. The scales' crystals have lattices of their own, so even a pure metal's line can differ a little from the one that sets its scale.", "binding_energy_eV": {"Ti 2p3/2": {"r²SCAN": 453.73, "RPBE": 453.73, "PBEsol": 453.73}}, "clean_face's_work_function_eV": {"r²SCAN": 4.56, "RPBE": 4.31, "PBEsol": 4.49}, "work_function_with_the_species_in_r²SCAN_eV": 4.15}, "lines": [{"line": "W 4f7/2", "atom": "W1", "which_is": "W in Cl4W, bonded to 4 Cl, and to 5 Ti of the surface", "atoms_like_it_with_itself": 1, "bond_lengths_ang": {"Cl": [2.48, 2.49, 2.49, 2.5], "surface Ti": [2.32, 3.09, 3.16, 3.23, 3.24]}, "height_over_the_clean_face's_outermost_heavy_atom_ang": 1.7, "binding_energy_eV": {"r²SCAN": 31.19, "RPBE": 31.25, "PBEsol": 31.28}, "shifts": [{"from": "free WF6's W bonded to 6 F", "eV": {"r²SCAN": -10.12, "RPBE": -9.62, "PBEsol": -9.41}, "initial-state_part_in_r²SCAN_eV": -5.8, "final-state_part_in_r²SCAN_eV": -4.32}], "in_r²SCAN": {"bader_charge_without_and_with_the_hole_e": [0.23, 0.01], "species'_gain_of_bader_electrons_with_the_hole": 1.06, "correction_for_the_hole's_images_already_included_eV": 0.0}}, {"line": "Cl 2p3/2", "atom": "Cl2", "which_is": "Cl, bonded to 3 Ti of the surface", "atoms_like_it_with_itself": 1, "bond_lengths_ang": {"surface Ti": [2.5, 2.5, 2.51]}, "height_over_the_clean_face's_outermost_heavy_atom_ang": 1.8, "binding_energy_eV": {"r²SCAN": 199.68, "RPBE": 199.66, "PBEsol": 199.67}, "shifts": [{"from": "free HCl's Cl bonded to H", "eV": {"r²SCAN": -3.15, "RPBE": -3.42, "PBEsol": -3.22}, "initial-state_part_in_r²SCAN_eV": 0.99, "final-state_part_in_r²SCAN_eV": -4.14}], "in_r²SCAN": {"bader_charge_without_and_with_the_hole_e": [-0.77, -0.17], "species'_gain_of_bader_electrons_with_the_hole": 0.45, "correction_for_the_hole's_images_already_included_eV": 0.0}}, {"line": "Cl 2p3/2", "atom": "Cl3", "which_is": "Cl in Cl4W, bonded to W, and to 2 Ti of the surface", "atoms_like_it_with_itself": 4, "bond_lengths_ang": {"W": [2.49], "surface Ti": [2.45, 2.64]}, "height_over_the_clean_face's_outermost_heavy_atom_ang": 2.3, "binding_energy_eV": {"r²SCAN": 199.73, "RPBE": 199.74, "PBEsol": 199.77}, "shifts": [{"from": "free HCl's Cl bonded to H", "eV": {"r²SCAN": -3.1, "RPBE": -3.34, "PBEsol": -3.13}, "initial-state_part_in_r²SCAN_eV": 1.05, "final-state_part_in_r²SCAN_eV": -4.15}], "in_r²SCAN": {"bader_charge_without_and_with_the_hole_e": [-0.72, -0.15], "species'_gain_of_bader_electrons_with_the_hole": 0.66, "range_of_the_like_atoms'_initial-state_shifts_from_this_one_eV": [-0.02, 0.16], "correction_for_the_hole's_images_already_included_eV": 0.0}}, {"line": "Ti 2p3/2", "atom": "Ti4", "which_is": "surface Ti bonded to 9 Ti, and to 2 Cl and W of the species", "atoms_like_it_with_itself": 2, "bond_lengths_ang": {"Ti": "2.90 to 3.10", "species Cl": [2.6, 2.63], "species W": [3.09]}, "height_over_the_clean_face's_outermost_heavy_atom_ang": 0.3, "binding_energy_eV": {"r²SCAN": 453.81, "RPBE": 453.85, "PBEsol": 453.86}, "shifts": [{"from": "the substrate's own line", "eV": {"r²SCAN": 0.09, "RPBE": 0.11, "PBEsol": 0.12}, "initial-state_part_in_r²SCAN_eV": 0.34, "final-state_part_in_r²SCAN_eV": -0.25}], "in_r²SCAN": {"bader_charge_without_and_with_the_hole_e": [0.57, 0.0], "correction_for_the_hole's_images_already_included_eV": 0.0}}, {"line": "Ti 2p3/2", "atom": "Ti5", "which_is": "surface Ti bonded to 9 Ti, and to Cl and W of the species", "atoms_like_it_with_itself": 2, "bond_lengths_ang": {"Ti": "2.68 to 3.04", "species Cl": [2.45], "species W": [3.24]}, "height_over_the_clean_face's_outermost_heavy_atom_ang": 0.1, "binding_energy_eV": {"r²SCAN": 453.69, "RPBE": 453.71, "PBEsol": 453.71}, "shifts": [{"from": "the substrate's own line", "eV": {"r²SCAN": -0.03, "RPBE": -0.03, "PBEsol": -0.03}, "initial-state_part_in_r²SCAN_eV": 0.08, "final-state_part_in_r²SCAN_eV": -0.11}], "in_r²SCAN": {"bader_charge_without_and_with_the_hole_e": [0.37, -0.28], "correction_for_the_hole's_images_already_included_eV": 0.0}}, {"line": "Ti 2p3/2", "atom": "Ti6", "which_is": "surface Ti bonded to 9 Ti, and to Cl of the species", "atoms_like_it_with_itself": 5, "bond_lengths_ang": {"Ti": "2.75 to 3.08", "species Cl": [2.45]}, "height_over_the_clean_face's_outermost_heavy_atom_ang": 0.0, "binding_energy_eV": {"r²SCAN": 453.75, "RPBE": 453.76, "PBEsol": 453.76}, "shifts": [{"from": "the substrate's own line", "eV": {"r²SCAN": 0.02, "RPBE": 0.02, "PBEsol": 0.02}, "initial-state_part_in_r²SCAN_eV": 0.15, "final-state_part_in_r²SCAN_eV": -0.13}], "in_r²SCAN": {"bader_charge_without_and_with_the_hole_e": [0.25, -0.4], "range_of_the_like_atoms'_initial-state_shifts_from_this_one_eV": [-0.04, 0.13], "correction_for_the_hole's_images_already_included_eV": 0.0}}, {"line": "Ti 2p3/2", "atom": "Ti7", "which_is": "surface Ti bonded to 12 Ti, and to W of the species", "atoms_like_it_with_itself": 1, "bond_lengths_ang": {"Ti": "2.59 to 3.67", "species W": [2.32]}, "height_over_the_clean_face's_outermost_heavy_atom_ang": -0.6, "binding_energy_eV": {"r²SCAN": 453.03, "RPBE": 453.09, "PBEsol": 453.09}, "shifts": [{"from": "the substrate's own line", "eV": {"r²SCAN": -0.7, "RPBE": -0.64, "PBEsol": -0.64}, "initial-state_part_in_r²SCAN_eV": -0.94, "final-state_part_in_r²SCAN_eV": 0.24}], "in_r²SCAN": {"bader_charge_without_and_with_the_hole_e": [0.22, -0.5], "correction_for_the_hole's_images_already_included_eV": 0.0}}], "agreement_of_the_functionals": {"shifts_whose_sign_they_agree_on": 4, "shifts_whose_sign_they_disagree_on": 0, "other_shifts_within_0.1_eV_of_zero_in_one_or_more": 3, "their_mean_span": "0.19 eV, or 8% of the shifts' mean size"}, "clean_face's_top_atoms'_binding_energies_in_r²SCAN_eV": ["Ti bonded to 9 Ti, 0.0 Å deep: 453.67", "Ti bonded to 12 Ti, 2.2 Å deep: 453.67"], "structure": {"about": "In Å, with z along the outward normal. The atoms with lines are numbered, and the rest of the species and the slab's nearest atoms follow.", "cell_ang": [[11.71, 0.0, 0.0], [-5.855, 10.141, 0.0], [0.0, 0.0, 20.0]], "atoms": ["W1 0.00 0.00 0.00", "Cl2 -4.33 4.28 0.08", "Cl3 1.86 1.56 0.56", "Ti4 -2.72 0.04 -1.48", "Ti5 -1.27 -2.46 -1.68", "Ti6 -1.24 2.52 -1.73", "Ti7 0.08 0.02 -2.32", "Cl 1.90 -1.51 0.57", "Cl -1.88 1.59 0.44", "Cl -1.91 -1.51 0.49", "Ti 1.41 -2.40 -1.64", "Ti 1.52 2.56 -1.65", "Ti -4.29 2.49 -1.66", "Ti -2.80 5.17 -1.69", "Ti -5.79 5.13 -1.77", "Ti 1.74 0.98 -4.07", "Ti -1.58 0.95 -4.10", "Ti 0.08 -1.86 -4.14", "Ti 2.85 0.06 -1.37", "Ti 0.10 3.28 -4.00", "Ti -2.76 -1.60 -3.88", "Ti -2.83 3.45 -3.86", "Ti 0.09 5.04 -1.84", "Ti -1.42 -4.20 -3.96", "Ti -4.32 0.80 -3.88", "Ti -2.83 -5.01 -1.75", "Ti -4.31 -2.50 -1.78", "Ti -5.81 -0.04 -1.74", "Ti 2.89 -1.57 -3.86"]}, "run_times": ["the ground state of a slab in VASP, in PBEsol and then RPBE and then r²SCAN (70 atoms): 4,263 s on 16 vCPUs (Intel Xeon).", "a core hole of a slab in VASP, in PBEsol and then RPBE and then r²SCAN, 7 runs (70 atoms): 3,995 to 7,071 s each on 16 vCPUs (AMD EPYC, Intel Xeon)."]}